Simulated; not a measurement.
{"formula": "La2BiO5", "space_group": "C2", "property": "effective masses", "method": {"name": "r²SCAN without spin–orbit coupling or phonons, as the bare bands' conductivity masses, averaged over each edge's carriers at 300 K", "program": "The DFT code and BoltzTraP2 26.3.1", "known_error": "We have no test on bands as narrow as its holes', whose masses depend strongly on the functional, and whose real carriers often hop as small polarons, while in our tests the electrons' masses of 12 semiconductors were 8% off HSE06's."}, "notes": ["A carrier's mass is the harmonic mean over directions.", "The distance to the next band is the least at one k-point, among the states within 0.1 eV of the edge.", "Coordinates of k are in the reciprocal axes of the conventional cell.", "The remaining notes are on the crystal's structure and ground state.", "The gap in r²SCAN is typically 20 to 30% too narrow, by our tests."], "structure": {"cell": {"a": 5.684, "b": 17.007, "c": 5.613, "beta": 93.78}, "sites": [["La", "2a", 0, 0, 0], ["La", "2a", 0, 0.3247, 0], ["La", "2a", 0, 0.6618, 0], ["La", "2b", 0, 0.1633, 0.5], ["Bi", "2b", 0, 0.5115, 0.5], ["Bi", "2b", 0, 0.8074, 0.5], ["O", "4c", 0.1604, 0.4259, 0.7336], ["O", "4c", 0.2351, 0.7451, 0.2615], ["O", "4c", 0.2383, 0.585, 0.7373], ["O", "4c", 0.248, 0.5518, 0.2616], ["O", "4c", 0.2495, 0.2531, 0.2448]], "relaxed_in": "r²SCAN", "starting_structure": "a calculated one from the Materials Project"}, "values": {"electron_mass_mₑ": 1.1, "electron_masses_by_direction_mₑ": {"at 7° from [101]": 0.6, "along b": 1.8, "at 8° from [10−1]": 2.0}, "electron_density_of_states_mass_mₑ": 1.2, "effective_density_of_conduction_states_at_300_K_per_cm3": 3.4e+19, "conduction_bottom_at": "zone-boundary point k = (0, 1, 0)", "distance_to_the_next_conduction_band_eV": 2.43, "hole_mass_mₑ": 5.0, "hole_masses_by_direction_mₑ": {"at 17° from [10−1]": 3.5, "at 17° from [101]": 4.4, "along b": 12}, "hole_density_of_states_mass_mₑ": 6.9, "effective_density_of_valence_states_at_300_K_per_cm3": 4.6e+20, "valence_top_at": "near k = (0.52, 0, 0.42)", "distance_to_the_next_valence_band_eV": 0.14}, "ground_state": {"method": "r²SCAN", "program": "dft", "energy_above_hull_meV_per_atom": 109, "magnetic_order": "none"}, "notes_on_the_results": {"notes": ["The remaining notes are on the crystal's structure and ground state.", "The crystal's relaxation began in space group P1 with 16 atoms in the primitive cell, and ended within 0.03 Å of the higher symmetry of space group C2."]}, "run_times": {"this_property": ["r²SCAN single point with band energies, 5 runs (16 atoms, 36 k-points): from 24 s (bands at 109 k-points) to 50 s (bands at 320 k-points) on 16 vCPUs (AMD EPYC), summing to 3.2 min.", "r²SCAN single point with band energies (16 atoms, 36 k-points, bands at 1 k-point): 24 s on 4 vCPUs (AMD EPYC).", "BoltzTraP2, band interpolation and Boltzmann transport (16 atoms, 6 bands, 628 irreducible k-points): 8 s on 4 vCPUs (Intel Xeon).", "Together these used 53 vCPU-minutes."]}}